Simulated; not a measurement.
{"property": "how strain changes a hop's barrier", "host": "wurtzite BeO", "formula": "BeO", "defect": "an interstitial Pd", "symbol": "Pd_i", "method": "Plane-wave PAW DFT, in a supercell of 224 sites with one k-point away from Γ, Gaussian smearing of 0.01 eV and no symmetry, at 0 K and without vibrations, dispersion or spin–orbit coupling. The starts are the lowest form and the highest saddle of the lowest path for long-range travel that a search with elastic bands had found in r²SCAN, without strain and with an older build. r²SCAN relaxed the atoms to 0.005 eV/Å without strain, and to 0.01 at each strain of the series. The saddle, to twice those forces, came from a minimum-mode search that tested its curvature and order once but not its ends, and was mostly followed by relaxations across that mode and our own Newton steps along it. HSE06 and PBEsol each moved the atoms again, without strain. Each method has its own lattice and elastic constants, and its cutoff's middle is 570 eV in r²SCAN, 510 eV in HSE06 and 510 eV in PBEsol. Each relaxed cell was searched for lower electronic states. A strained one starts from the unstrained structure and magnetic order, so another form may come lower under strain. Dipoles come from the stress less the perfect supercell's, averaged over the defect's own symmetry. Charged formation energies have Kumagai and Oba's correction, with r²SCAN's static permittivity and its slope in the strain. Their dipoles take the band edge's own slope, in place of the program's estimated offset. A barrier is a plain difference of energies.", "known_error": "This kind missed its check against measurements. The main methods missed five measured migration volumes, all small, by 93% of their mean size on average. Only one was in a host with a gap, germanium, where r²SCAN has the right sign but over twice the size. No saddle's anisotropy was checked. A migration volume can depend on the supercell's size, mostly in oxides and Ge. In r²SCAN a larger supercell changed 13 of 77 migration volumes by over 10% and 0.5 Å³, with a median of 19% among those. Ten of them were among the 32 in oxides, and two among the five in Ge.", "definitions": "Strain and stress are positive in tension. The conventional cell's a lies along x and its b in the plane of x and y, and tensors are listed as xx, yy, zz, yz, xz and xy. The elastic dipole is minus the formation energy's slope in the strain, with the atoms' chemical potentials fixed. The relaxation volume is that energy's slope in the pressure, where 1 Å³ is 6.24 meV/GPa. It's the crystal's change of volume at a fixed number of sites. An atom's listed neighbours are only its nearest, and may leave out bonds that are over about a tenth longer. A charged defect's values depend on where its electrons go, and have the Fermi level tied to the valence band's top unless they name the conduction band. Where a strain splits either edge, dipoles and slopes take its mean. The barrier is the saddle's energy over the lowest form's, which needn't lie beside it, and leaves out the defect's formation. The migration dipole is the saddle's less the mean over the lowest form's orientations, and a positive migration volume means that pressure raises the barrier. Under biaxial strain the crystal is a film on the named plane with a free face, and under uniaxial stress a bar along the named direction with free sides, both by linear elasticity. Slopes are for the printed orientation under each equivalent plane or direction. The series takes at each sign the one that lowers the energy most, as if the defect could turn, and does so for the form and the saddle separately, so it gives the easiest copy of this hop, which needn't be enough for long-range travel. The barrier's slopes hold only while a strain splits the lowest form's orientations by less than kT.", "notes": ["Another saddle on the path lay within 0.15 eV of this one, and could become the highest under strain.", "Another form lay within 0.15 eV of the lowest, and could fall below it under strain.", "Another path's top lay within 0.15 eV of this saddle, and could come lower under strain.", "This charge needn't be the stable one at a given Fermi level.", "At a biaxial strain of +2% in r²SCAN, the saddle may have changed its form, as an atom moved 0.31 Å.", "At some strains the program doubted the state or energy of the saddle (replaced_spins)."], "host_crystal": {"space_group": "P6_3mc", "a_b_c_Å": {"r²SCAN": [2.691, 2.691, 4.371], "HSE06": [2.684, 2.684, 4.357], "PBEsol": [2.692, 2.692, 4.371]}, "volume_per_atom_Å3": {"r²SCAN": 6.85, "HSE06": 6.8, "PBEsol": 6.86}, "bulk_modulus_GPa": {"r²SCAN": 225, "HSE06": 228, "PBEsol": 217}, "elastic_constants_in_r²SCAN_GPa": {"C11": 462, "C12": 125, "C13": 87, "C33": 501, "C44": 149, "C66": 168}, "band_gap_eV": {"r²SCAN": 8.56, "HSE06": 9.65, "PBEsol": 7.52}, "gap_under_pressure_meV_per_GPa": {"r²SCAN": 49.3, "HSE06": 50.0, "PBEsol": 48.1}}, "lowest_form": {"charge": 2, "net_spin_μB": 0, "structure_in_r²SCAN": {"point_group_within_0.1_Å": "m", "in_words": "One Pd has 2 O at 1.87 to 1.88 Å and 4 Be at 2.25 to 2.41 Å, and lies 0.72 Å from a site of Be, which in the perfect crystal has 4 neighbours at a mean 1.65 Å. One Be lies between the sites, with 3 O at 1.53 to 1.59 Å and 2 Be at 2.05 Å. The host's other largest moves are O by 0.52 Å and O by 0.51 Å.", "nearest_atoms_Å": ["Pd 0.86 0.50 0.60", "Be -0.86 -0.50 -0.60", "O -1.14 0.99 -0.42", "O 0.29 -1.48 -0.42", "O -2.22 -1.28 -0.36", "O 0.20 0.11 2.31", "O 2.07 1.20 -0.65", "Be -0.98 -2.33 0.29", "Be -2.51 0.31 0.29", "Be 1.76 1.02 2.60", "Be 1.80 2.66 0.09", "Be 3.20 0.23 0.09"]}, "Bader_charges_and_volumes_in_r²SCAN": "Pd +0.80 e and 12.6 Å³; Be +1.74 e and 1.3 Å³; the perfect host's Be +1.76 e and 1.4 Å³; the perfect host's O -1.76 e and 12.3 Å³", "elastic_dipole_eV": {"r²SCAN": [20.9, 19.9, 44.6, -2.9, -5.1, 0.9], "HSE06": [20.9, 19.8, 44.0, -3.0, -5.2, 0.9], "PBEsol": [19.1, 18.8, 42.8, -2.7, -4.7, 0.2]}, "relaxation_volume_Å3": {"r²SCAN": 20.3, "HSE06": 19.9, "PBEsol": 19.8}, "relaxation_volume_with_the_Fermi_level_at_the_conduction_band_Å3": {"r²SCAN": 36.1, "HSE06": 35.9, "PBEsol": 35.2}}, "saddle": {"charge": 2, "net_spin_μB": 0, "structure_in_r²SCAN": {"point_group_within_0.1_Å": "1", "in_words": "One Pd lies between the sites, with 4 O at 1.90 to 2.10 Å, 4 Be at 2.10 to 2.38 Å and 1 Be at 2.53 Å. One Be lies between the sites, with 3 O at 1.53 to 1.62 Å. One Be lies between the sites, with 3 O at 1.53 to 1.67 Å, 1 Be at 2.04 Å and 1 Pd at 2.10 Å. A site of Be, which in the perfect crystal has 4 neighbours at a mean 1.65 Å, is empty, with 4 O at 1.72 to 1.89 Å from its middle. A site of Be, which in the perfect crystal has 4 neighbours at a mean 1.65 Å, is empty, with 2 O at 1.63 to 1.76 Å, 1 O at 1.99 Å and 1 O at 2.22 Å from its middle. The host's other largest moves are O by 0.58 Å, O by 0.44 Å, Be by 0.36 Å and Be by 0.36 Å.", "nearest_atoms_Å": ["Be -0.80 1.17 -0.85", "Pd 0.00 0.33 0.90", "Be 0.76 -1.35 -0.59", "O -2.07 1.89 -0.41", "O 0.71 -2.87 -0.36", "O -0.67 1.11 -2.44", "O 2.08 -0.46 -0.39", "O -0.70 -0.67 -0.66", "O 0.63 1.88 -0.35", "O 0.59 -1.17 2.16", "O -0.60 1.18 2.49", "Be -2.21 1.99 -2.06", "Be -0.76 -0.54 2.79", "Be -0.70 -0.58 -2.25", "Be 2.14 1.08 0.27", "Be 0.78 1.97 2.66"]}, "Bader_charges_and_volumes_in_r²SCAN": "Pd +0.71 e and 12.3 Å³; Be +1.75 e and 1.3 Å³; Be +1.74 e and 1.3 Å³", "elastic_dipole_eV": {"r²SCAN": [21.8, 20.3, 52.1, 4.7, 1.5, 1.2], "HSE06": [21.9, 20.3, 51.8, 4.8, 1.3, 1.2], "PBEsol": [20.9, 19.3, 49.8, 4.3, 1.4, 1.0]}, "relaxation_volume_Å3": {"r²SCAN": 22.4, "HSE06": 22.0, "PBEsol": 22.1}, "relaxation_volume_with_the_Fermi_level_at_the_conduction_band_Å3": {"r²SCAN": 38.2, "HSE06": 38.0, "PBEsol": 37.5}}, "hop": {"largest_moves_between_its_ends": "Pd by (1.1, -0.3, 0.1) Å and Be by (-0.2, 0.0, -0.9) Å", "barrier_eV": {"r²SCAN": 1.04, "HSE06": 1.04, "PBEsol": 0.96}, "migration_dipole_eV": {"r²SCAN": [1.4, -0.1, 7.4, 4.7, 1.5, 1.2], "HSE06": [1.5, -0.1, 7.7, 4.8, 1.3, 1.2], "PBEsol": [2.0, 0.3, 7.0, 4.3, 1.4, 1.0]}, "migration_volume_Å3": {"r²SCAN": 2.1, "HSE06": 2.1, "PBEsol": 2.3}, "slopes_of_the_barrier": {"meV_per_%_of_biaxial_strain": {"(0 0 1)": {"r²SCAN": 13, "HSE06": 14, "PBEsol": 3}}, "meV_per_%_of_strain_under_uniaxial_stress": {"[1 0 0], [1 1 0]": {"r²SCAN": -4, "HSE06": -4, "PBEsol": -7}, "[0 1 0]": {"r²SCAN": 23, "HSE06": 24, "PBEsol": 17}}}, "classical_rates_with_an_assumed_prefactor_of_1e13_per_s": {"at_400_°C": {"log10_of_hops_per_s": {"r²SCAN": 5.2, "HSE06": 5.2, "PBEsol": 5.8}, "factor_at_1_GPa_of_pressure": {"r²SCAN": 0.8, "HSE06": 0.8, "PBEsol": 0.78}, "range_of_the_methods_in_decades": 0.6}}}, "agreement_of_the_methods": "Each of the defect's volumes and slopes has 3 methods. Of the 7 that aren't close to zero, they agree on every sign, and their range is a median 3% of the largest size.", "series_in_r²SCAN": {"hydrostatic_pressure": {"volume_change_%": [-1.5, 0.0, 1.5], "pressure_GPa": [3.47, 0.0, -3.27], "lowest_form": {"mean_distance_from_Pd_to_its_2_nearest_O_Å": [1.869, 1.874, 1.879]}, "saddle": {"mean_distance_from_Pd_to_its_4_nearest_O_Å": [1.996, 2.003, 2.009]}, "barrier_eV": [1.085, 1.041, 0.998]}, "biaxial_strain_on_(0 0 1)": {"strain_%": [-2.0, -1.0, 0.0, 1.0, 2.0], "stress_GPa": [-12.19, -5.82, 0.0, 5.32, 10.16], "volume_change_per_unit_strain": 1.65, "lowest_form": {"mean_distance_from_Pd_to_its_2_nearest_O_Å": [1.867, 1.87, 1.874, 1.878, 1.883]}, "saddle": {"mean_distance_from_Pd_to_its_4_nearest_O_Å": [1.994, 1.998, 2.003, 2.008, 2.015]}, "barrier_eV": [1.002, 1.024, 1.041, 1.027, 0.991]}, "uniaxial_stress_along_[1 0 0]_unless_another_is_named": {"strain_%": [-1.0, 0.0, 1.0], "stress_GPa": [-4.33, 0.0, 4.08], "volume_change_per_unit_strain": 0.62, "lowest_form": {"direction": ["[0 1 0]", null, "[1 0 0]"], "mean_distance_from_Pd_to_its_2_nearest_O_Å": [1.873, 1.874, 1.876]}, "saddle": {"direction": ["[0 1 0]", null, "[1 0 0]"], "mean_distance_from_Pd_to_its_4_nearest_O_Å": [2.002, 2.003, 2.003]}, "barrier_eV": [1.027, 1.041, 1.048]}}, "run_times": ["r²SCAN relaxation and search for lower states of the perfect supercell, in the DFT code (224 atoms): 176 s on 8 vCPUs (AMD EPYC).", "r²SCAN relaxation and search for lower states, in the DFT code (225 atoms): 408 s on 8 vCPUs (AMD EPYC 9755).", "r²SCAN relaxations and searches for lower states under strain of the perfect supercell, in the DFT code, 4 runs (224 atoms): 192 to 613 s each on 8 vCPUs (AMD EPYC).", "r²SCAN relaxations and searches for lower states under strain, in the DFT code (225 atoms): 2,367 s on 8 vCPUs (AMD EPYC 9755).", "r²SCAN saddle search and search for lower states, in the DFT code (225 atoms): 955 s on 8 vCPUs (AMD EPYC 9755).", "r²SCAN saddle searches and searches for lower states under strain, in the DFT code (225 atoms): 3,818 s on 8 vCPUs (AMD EPYC 9755).", "HSE06 relaxation and search for lower states of the perfect supercell, in the DFT code (224 atoms): 24 s on one H200.", "HSE06 relaxation and search for lower states, in the DFT code (225 atoms): 30 s on one H100.", "HSE06 saddle search and search for lower states, in the DFT code (225 atoms): 42 s on one H100.", "PBEsol relaxation and search for lower states of the perfect supercell, in the DFT code (224 atoms): 72 s on 8 vCPUs (AMD EPYC).", "PBEsol relaxation and search for lower states, in the DFT code (225 atoms): 138 s on 8 vCPUs (AMD EPYC 9755).", "PBEsol saddle search and search for lower states, in the DFT code (225 atoms): 241 s on 8 vCPUs (AMD EPYC 9755)."]}